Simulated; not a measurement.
{"material": "amorphous B₃₉Si₃₆P₂₅ oxide", "family": "silicate glasses and oxynitrides", "design": {"base": "Si", "second": "P", "second_percent": 25, "third": "B", "third_percent": 39, "fourth": null, "fourth_percent": 0, "nitrogen": 0}, "nominal_atomic_percent": {"B": 13.31, "O": 65.87, "P": 8.53, "Si": 12.29}, "method": "One cell of this glass, which learned potentials quenched from the melt and DFT then relaxed. One cell's values scatter about the glass's. Springs kept the hot anions from pairing. So fast a quench leaves more disorder than a real glass has, and the composition may really crystallise or unmix. VASP then calculated the cells in r²SCAN+rVV10 at one k-point, without spin. A cell counts as relaxed if no force is over 0.15 eV/Å. A learned potential proposes how the ions follow a strain or a field, and directions in which it slides are pinned. That can leave one cell's modulus a fifth too high. The moduli are Voigt's averages, an upper bound. Neighbours are counted within 1.32 times the cation's usual distance to its three nearest anions, and their means are over the cations. The mean bond length averages each kind of bond's median. The formation energy is from the elements' crystals and molecules, whose runs had their own cutoff and k-meshes, with no correction. The electrons' responses are plain r²SCAN's. The spectrum is of independent electrons on a finer mesh, with the empty bands raised by HSE06's shift. Tauc's line is fitted where α is 30,000 to 200,000 per cm, and no gap is given where it ends well below the cells' lowest transitions. The index is at 633 nm, from ε∞ in a finite field, with that spectrum's dispersion.", "check_against_measurements": {"summary": "Against measurements on dense films and bulk glasses of oxides and oxynitrides, this method's mean error, and its root-mean-square error in a change, were: density 1% low and 5% (45 cases); Young's modulus 18% low and 21% (29 cases); index 1% high and 3% (34 cases); dielectric constant κ 3% low and 37% (76 cases); Tauc gap 13% low and 23% (31 cases, and 1 with no value). Over amorphous materials of all sorts, they were 1% high and 2% for 50 bond lengths, and 1% high and 13% for 53 coordination numbers. No formation energy or thermal conductivity was compared.", "properties": {"density": {"bar": "met", "least_change_taken_as_resolved": "12%"}, "Young's modulus": {"bar": "missed, with an error in a change of 21% (23% among films), against a bar of 11% and 64% for predicting no change", "least_change_taken_as_resolved": "26%"}, "refractive index": {"bar": "missed, with an error in a change of 4.1% among films, against a bar of 3.5% and 19% for predicting no change", "least_change_taken_as_resolved": "7%"}, "dielectric constant κ": {"bar": "missed, with an error in a change of 37% (45% among films), against a bar of 15% and 90% for predicting no change", "least_change_taken_as_resolved": "57%"}, "Tauc gap": {"bar": "missed, with an error in a change of 23%, against a bar of 9% and 39% for predicting no change", "least_change_taken_as_resolved": "26%"}, "mean bond length": {"bar": "missed, with an error in a change of 2.7% among films, against a bar of 2% and 22% for predicting no change", "least_change_taken_as_resolved": "4%"}, "mean coordination number": {"bar": "missed, with an error in a change of 13% (15% among films), against a bar of 10% and 69% for predicting no change", "least_change_taken_as_resolved": "17%"}}}, "atoms_in_the_cell": {"B": 13, "O": 66, "P": 9, "Si": 12}, "density_g_per_cm3": 2.316, "youngs_modulus_gpa": 51.146, "mean_coordination": 3.706, "mean_bond_length_angstrom": 1.519, "formation_energy_ev_per_atom": -2.606, "static_dielectric_constant": 4.337, "refractive_index": 1.506, "tauc_gap_ev": 7.574, "bulk_modulus_gpa": 30.725, "shear_modulus_gpa": 20.918, "electronic_dielectric_constant": 2.245, "hse06_gap_between_levels_at_gamma_ev": 6.602, "failures": [], "structure_from_the_learned_potential": {"cubic_cell_side_angstrom": 10.896, "positions_angstrom": {"B": [[4.523, 8.586, 8.593], [6.365, 0.607, 5.134], [1.395, 6.584, 6.292], [7.892, 10.839, 9.853], [5.52, 5.22, 1.322], [10.531, 9.174, 2.979], [6.804, 2.831, 5.665], [1.468, 10.728, 3.214], [2.573, 2.245, 7.09], [6.29, 7.015, 7.727], [9.735, 6.477, 9.97], [6.262, 6.942, 5.309], [10.388, 3.869, 10.058]], "O": [[0.896, 9.548, 2.725], [9.456, 7.425, 8.973], [2.442, 10.571, 4.171], [8.394, 0.9, 2.299], [0.845, 8.89, 8.232], [5.778, 4.703, 0.039], [9.469, 5.518, 2.39], [3.133, 9.663, 6.455], [5.277, 9.686, 9.01], [9.447, 8.996, 7.051], [6.078, 6.231, 4.153], [8.609, 9.774, 9.272], [10.123, 3.041, 8.865], [5.521, 4.383, 2.378], [4.294, 0.056, 0.218], [1.078, 1.033, 2.755], [7.121, 9.54, 3.02], [10.04, 7.906, 2.613], [8.111, 3.404, 2.63], [3.914, 4.776, 4.436], [5.39, 10.646, 4.725], [5.635, 1.767, 9.484], [7.3, 8.118, 7.934], [8.409, 1.168, 9.718], [3.274, 8.483, 9.121], [2.008, 6.629, 7.529], [9.702, 2.286, 4.3], [6.169, 1.783, 3.028], [10.894, 3.459, 2.382], [3.75, 1.872, 7.875], [2.394, 2.933, 1.572], [9.67, 9.972, 3.637], [7.412, 3.736, 9.361], [6.353, 3.833, 4.915], [10.06, 5.265, 9.65], [2.871, 5.211, 0.362], [9.597, 7.013, 0.381], [9.399, 3.374, 0.103], [3.036, 7.7, 1.204], [2.327, 1.209, 6.07], [0.721, 10.181, 5.868], [3.389, 2.904, 10.109], [2.825, 3.517, 6.519], [6.558, 6.025, 8.905], [5.008, 7.567, 7.879], [7.095, 2.334, 0.72], [0.842, 3.777, 10.482], [0.481, 7.567, 5.955], [5.012, 4.041, 8.641], [7.711, 0.339, 4.885], [1.647, 5.61, 5.384], [9.452, 4.572, 4.688], [4.681, 8.673, 2.975], [1.376, 7.106, 10.085], [8.11, 2.966, 6.215], [1.836, 3.25, 4.14], [6.21, 8.295, 5.198], [6.837, 10.559, 10.668], [0.816, 6.329, 1.592], [6.086, 1.71, 5.895], [1.424, 2.312, 8.018], [5.399, 8.706, 0.358], [5.346, 6.533, 1.478], [10.201, 0.937, 7.46], [6.483, 6.338, 6.504], [10.581, 3.281, 6.504]], "P": [[10.812, 2.222, 7.776], [7.349, 2.091, 2.221], [5.328, 10.112, 10.532], [2.271, 10.611, 5.744], [10.219, 6.654, 1.75], [8.666, 8.573, 8.318], [4.454, 2.503, 9.055], [9.444, 3.2, 5.467], [6.192, 4.669, 9.448]], "Si": [[8.219, 10.641, 3.473], [4.6, 7.948, 1.544], [1.341, 2.639, 2.753], [8.124, 2.625, 10.375], [2.56, 4.272, 5.157], [1.913, 7.768, 8.69], [9.562, 3.943, 3.117], [2.311, 3.675, 0.149], [2.081, 6.599, 0.544], [0.184, 8.949, 6.765], [5.443, 4.758, 3.976], [5.81, 9.269, 3.971]]}}, "structure_relaxed_by_dft": {"cubic_cell_side_angstrom": 10.912, "positions_angstrom": {"B": [[4.519, 8.611, 8.629], [6.301, 0.63, 5.145], [1.421, 6.625, 6.279], [7.889, 10.876, 9.851], [5.555, 5.26, 1.324], [10.531, 9.198, 3.02], [6.868, 2.83, 5.614], [1.491, 10.741, 3.251], [2.571, 2.266, 7.126], [6.281, 7.033, 7.743], [9.748, 6.518, 9.949], [6.211, 6.971, 5.326], [10.411, 3.909, 10.056]], "O": [[0.885, 9.567, 2.79], [9.447, 7.47, 8.973], [2.451, 10.596, 4.226], [8.369, 0.861, 2.309], [0.816, 8.902, 8.245], [5.834, 4.749, 0.042], [9.489, 5.574, 2.364], [3.103, 9.684, 6.512], [5.283, 9.706, 9.05], [9.445, 9.012, 7.042], [6.024, 6.268, 4.164], [8.573, 9.804, 9.243], [10.153, 3.064, 8.883], [5.595, 4.422, 2.379], [4.296, 0.079, 0.214], [1.163, 1.017, 2.728], [7.087, 9.56, 3.055], [10.063, 7.934, 2.588], [8.171, 3.332, 2.678], [3.944, 4.687, 4.433], [5.323, 10.689, 4.725], [5.639, 1.808, 9.521], [7.3, 8.132, 7.919], [8.414, 1.19, 9.727], [3.26, 8.524, 9.142], [2.02, 6.667, 7.527], [9.885, 1.799, 4.495], [6.164, 1.81, 3.011], [10.868, 3.346, 2.347], [3.782, 1.926, 7.886], [2.399, 2.984, 1.583], [9.639, 9.946, 3.683], [7.418, 3.756, 9.363], [6.468, 3.885, 4.894], [10.082, 5.305, 9.644], [2.889, 5.238, 0.349], [9.609, 7.054, 0.356], [9.399, 3.433, 0.095], [3.023, 7.736, 1.186], [2.333, 1.216, 6.115], [0.713, 10.224, 5.888], [3.385, 2.924, 10.12], [2.768, 3.542, 6.539], [6.576, 6.043, 8.914], [5.003, 7.581, 7.928], [7.133, 2.359, 0.728], [0.843, 3.826, 10.512], [0.492, 7.606, 5.951], [5.011, 4.078, 8.685], [7.646, 0.325, 4.916], [1.702, 5.661, 5.365], [9.632, 4.267, 4.593], [4.642, 8.696, 2.988], [1.369, 7.116, 10.08], [8.188, 2.849, 6.111], [1.781, 3.287, 4.14], [6.144, 8.329, 5.227], [6.837, 10.604, 10.679], [0.809, 6.348, 1.562], [6.044, 1.771, 5.856], [1.447, 2.305, 8.084], [5.405, 8.761, 0.391], [5.325, 6.566, 1.467], [10.274, 0.882, 7.62], [6.448, 6.356, 6.514], [10.623, 3.164, 6.524]], "P": [[10.853, 2.202, 7.833], [7.359, 2.068, 2.217], [5.335, 10.15, 10.561], [2.263, 10.642, 5.788], [10.245, 6.716, 1.708], [8.654, 8.6, 8.304], [4.462, 2.539, 9.082], [9.575, 2.902, 5.408], [6.21, 4.698, 9.467]], "Si": [[8.205, 10.65, 3.524], [4.585, 7.981, 1.551], [1.352, 2.626, 2.753], [8.139, 2.651, 10.378], [2.555, 4.279, 5.156], [1.91, 7.798, 8.693], [9.587, 4.026, 2.968], [2.316, 3.702, 0.147], [2.091, 6.623, 0.518], [0.169, 8.984, 6.77], [5.475, 4.757, 3.986], [5.761, 9.302, 3.992]]}}, "run_times": ["melt and quench on the learned potential PET-MAD-S 1.6 (with VASP's single points, to correct its pressure), 6 runs (99 to 103 atoms): 5,975 to 11,218 s each on 4 vCPUs (AMD EPYC, Intel Xeon).", "r²SCAN+rVV10 relaxation in VASP, 6 runs (99 to 103 atoms): 258 to 1,530 s each on 16 vCPUs (AMD EPYC, Intel Xeon).", "r²SCAN response to a field in VASP, 4 runs (99 to 102 atoms): 1,150 to 2,744 s each on 16 vCPUs (AMD EPYC).", "r²SCAN response to a field in VASP (again, by damped steps, as the Born charges had missed their sum rule), 4 runs (99 to 102 atoms): 1,808 to 2,232 s each on 16 vCPUs (AMD EPYC).", "r²SCAN+rVV10 force constants in VASP, 4 runs (99 to 102 atoms): 539 to 1,507 s each on 16 vCPUs (AMD EPYC).", "r²SCAN+rVV10 elastic constants in VASP, 6 runs (99 to 103 atoms): 846 to 1,314 s each on 16 vCPUs (AMD EPYC, Intel Xeon).", "HSE06 levels in VASP, 4 runs (99 to 102 atoms): 76 to 169 s each on 16 vCPUs (AMD EPYC, Intel Xeon).", "r²SCAN optical spectrum in VASP, 4 runs (99 to 102 atoms): 555 to 1,078 s each on 16 vCPUs (AMD EPYC)."]}